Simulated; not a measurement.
{"material": "amorphous Nb₄₅Hf₄₄Ta₁₁ oxide", "nominal_atomic_percent": {"Hf": 13.41, "Nb": 13.72, "O": 69.51, "Ta": 3.35}, "how_its_cells_were_made": "The learned potential PET-MAD-S 1.6 cooled 6 melts of about 100 atoms (starting temperature 3900 to 4500 K) at 86 to 98 K/ps, with its pressure corrected to DFT's, to 45% of their starting temperature, and then to 300 K in a few ps. VASP, in r²SCAN+rVV10 without spin, then relaxed each glass's atoms and volume at 0 K. Springs kept the hot anions from pairing. So fast a quench leaves more disorder than a real glass has, and the composition may really crystallise or unmix.", "cell": "Number 1 of 6. One cell's values scatter about the glass's.", "atoms_in_the_cell": {"Hf": 13, "Nb": 14, "O": 71, "Ta": 4}, "structure": {"method": "A learned potential's quench, last relaxed in r²SCAN+rVV10 by our DFT code.", "cubic_cell_side_angstrom": 10.914, "positions_angstrom": {"Hf": [[2.8, 7.33, 0.39], [8.54, 5.66, 10.6], [0.25, 3.48, 0.04], [10.69, 0.88, 5.76], [8.66, 9.04, 5.33], [5.68, 5.12, 0.52], [3.2, 8.0, 3.63], [0.63, 8.54, 6.71], [5.77, 7.83, 5.66], [8.37, 6.28, 6.88], [10.73, 10.75, 10.69], [7.78, 7.29, 2.73], [2.09, 0.8, 7.98]], "Nb": [[7.92, 0.02, 2.4], [9.66, 3.25, 7.99], [7.52, 3.57, 2.7], [2.76, 4.16, 9.13], [2.45, 2.62, 4.72], [7.14, 2.64, 6.18], [3.04, 10.62, 0.42], [0.02, 10.0, 3.06], [5.72, 4.79, 8.07], [0.39, 6.77, 9.32], [5.3, 0.08, 4.73], [2.59, 5.99, 6.1], [4.63, 9.16, 8.92], [5.52, 8.39, 1.12]], "O": [[9.63, 10.45, 1.51], [7.56, 7.26, 4.75], [10.26, 4.66, 6.89], [9.21, 6.73, 1.35], [2.83, 9.04, 10.08], [4.33, 6.3, 1.32], [3.69, 5.29, 7.73], [4.09, 6.59, 4.95], [9.31, 3.77, 9.76], [10.7, 9.73, 5.13], [0.4, 4.31, 1.88], [0.47, 2.96, 4.93], [3.57, 8.84, 1.71], [1.84, 1.2, 5.95], [6.43, 0.91, 6.23], [2.15, 7.89, 5.57], [9.06, 2.4, 6.01], [9.87, 7.55, 6.23], [3.83, 1.35, 10.71], [7.61, 4.23, 0.77], [2.0, 6.66, 2.32], [6.28, 10.07, 8.72], [0.43, 0.74, 3.7], [1.19, 10.26, 1.23], [5.58, 7.9, 3.03], [6.67, 9.61, 5.2], [8.5, 5.03, 5.27], [10.63, 5.5, 10.82], [5.54, 3.17, 7.22], [2.6, 3.07, 2.89], [10.26, 6.08, 3.55], [6.7, 2.91, 4.39], [10.87, 1.85, 7.76], [10.46, 1.69, 0.16], [9.04, 10.4, 9.58], [3.66, 10.56, 8.08], [0.73, 7.57, 0.32], [7.24, 9.2, 1.62], [7.74, 4.21, 7.55], [3.31, 0.72, 2.09], [3.1, 4.06, 5.58], [1.61, 0.4, 9.91], [6.75, 5.52, 9.55], [7.71, 1.73, 1.79], [5.02, 10.02, 0.16], [2.25, 6.03, 9.89], [6.85, 6.87, 0.76], [6.98, 5.33, 2.9], [9.22, 3.57, 3.3], [4.06, 1.5, 4.76], [7.51, 8.14, 7.03], [5.99, 0.19, 3.06], [0.19, 8.52, 8.88], [2.93, 2.65, 8.16], [6.16, 6.01, 6.73], [1.11, 5.49, 5.18], [1.46, 8.93, 3.36], [0.72, 10.43, 7.28], [4.63, 4.28, 9.85], [4.81, 7.64, 10.24], [0.84, 4.03, 9.03], [9.37, 6.42, 8.82], [1.33, 6.64, 7.58], [4.66, 8.12, 7.41], [8.0, 1.79, 8.25], [2.35, 3.42, 0.14], [8.7, 0.16, 4.05], [8.99, 10.59, 6.71], [9.24, 8.67, 3.35], [4.21, 9.42, 4.77], [5.23, 3.38, 1.63]], "Ta": [[0.19, 6.16, 1.84], [10.24, 4.57, 4.79], [7.92, 10.86, 8.22], [3.61, 2.46, 1.36]]}}, "density": {"method": "The volume that VASP's r²SCAN+rVV10 gave after the learned potential's quench.", "known_error": "It was 4% from the measured density (root mean square) in 45 oxide glasses and dense films.", "g_per_cm3": 7.0}, "thermal_conductivity": {"method": "Calculated by the harmonic theory of Allen and Feldman, in r²SCAN+rVV10 without spin, by our plane-wave PAW DFT code. That relaxed the cell's atoms again at its volume, to 0.003 eV/Å, and found its force constants by perturbation theory, at 500 eV and Γ. They were interpolated to 4×4×4 wavevectors, with the long-ranged forces of the Born charges. A mode's diffusivity sums its couplings to the others by the heat flux, and we gave that sum's delta function a Gaussian's standard deviation of 1.1 meV, which is four spacings of the lower half of the modes. The modes have Bose–Einstein statistics, and the structure is frozen at every temperature. Anharmonicity, the long free paths of sound waves, any electrons' heat and a film's interfaces are left out.", "known_error": "It usually reads low, and it failed its check on films. For about 55 bulk oxide glasses at room temperature, it gave a median 0.8 of the measured value, and 0.65 to 1.1 for eight in ten. About a quarter of those were measured as diffusivities, which we multiplied by our own heat capacities. For 19 oxide and nitride films the median was 0.8 too, but that range was 0.5 to 1.6, and it predicted the changes between one laboratory's films no better than assuming none. In–Zn and In–Ga–Zn oxides read 0.45 to 0.75, and no oxide of Hf or Zr could be checked. Other temperatures are nearly unchecked, and the cold values can be much lower still, as Si₃N₄'s was at 100 K.", "at_300_k_w_per_m_k": 0.786, "along_x_y_and_z_at_300_k_w_per_m_k": [0.863, 0.742, 0.753], "by_temperature_w_per_m_k": {"100 K": 0.379, "150 K": 0.528, "200 K": 0.641, "250 K": 0.724, "300 K": 0.786, "400 K": 0.866, "500 K": 0.912, "600 K": 0.94}}, "dielectric_response": {"method": "Perturbation theory in r²SCAN+rVV10 by our DFT code, on a shifted 2×2×2 mesh, with the ions' part from the harmonic modes at Γ. One soft mode can dominate that part in a cell.", "known_error": "These weren't themselves checked against measurements. In 356 oxide cells both constants were a median 2% above those of a method in VASP, whose static constant erred by about 25% against measured oxides. That one was 1.6 to 1.8 times too high for five of nine films with much La or Zr, and only 0.4 to 0.6 of the four highest measured constants, those of Nb₂O₅, SrTa₂O₆, LaLuO₃ and a bismuth borate.", "electronic_dielectric_constant": 4.71, "static_dielectric_constant": 21.9, "mean_born_charges_e": {"Hf": 5.25, "Nb": 6.01, "O": -2.48, "Ta": 5.84}}, "run_times": ["r²SCAN+rVV10 relaxation, perturbation theory with a field and Allen–Feldman sums in our DFT code (102 atoms): 770 s on 16 vCPUs (AMD EPYC)."]}